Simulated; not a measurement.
{"formula": "Ca2PtCu", "space_group": "P2_1/m", "property": "relaxed structure and formation energy", "method": {"name": "r²SCAN", "program": "our DFT code", "known_error": "On alloys and other crystals with few anions or none in our tests, it missed measured formation enthalpies by 0.05 eV per atom and volumes by 1.5% on average. Its competing phases and elements may have used one too. Put on one zero, their energies agreed within 0.13 meV per atom in nine of ten, but about one magnetic run in fifty ended in another state."}, "notes": ["A learned potential took the relaxation's first steps, and DFT finished it. No distortion of lower symmetry was looked for, except any that an order of spins or orbitals brings, so the crystal may be unstable against one.", "The values with spin–orbit coupling rest on a further run, with no atom moved. All the others leave it out. In our tests on six compounds, our DFT code and VASP differed by 0.01 eV per atom on average in the coupling's effect on the formation energy.", "The hull is built from a list of measured and predicted phases of these elements, in the same method. Most of those were relaxed by a learned potential and then loosely by DFT, which in a few left the potential's cell as it was.", "In our tests the cohesive energies of 22 transition metals missed by 0.4 eV per atom on average, and a compound carries its elements' errors in proportion.", "The states at the Fermi level are averaged over about 0.1 eV.", "A label such as Ca1 counts that element's sites, in the structure's order.", "The formation energy is relative to fcc Ca, fcc Pt and fcc Cu.", "Our list of phases has no other structure of this formula, so none was compared."], "structure": {"cell": {"a": 5.711, "b": 4.251, "c": 8.15, "beta": 110.95}, "sites": [["Ca", "2e", 0.2112, 0.25, 0.4339], ["Ca", "2e", 0.2223, 0.25, 0.924], ["Pt", "2e", 0.6267, 0.25, 0.282], ["Cu", "2e", 0.6342, 0.25, 0.7824]], "relaxed_in": "r²SCAN", "before_relaxation": {"source": "a calculated one from the Open Quantum Materials Database", "space_group": "P2_1/m", "cell": {"a": 5.72, "b": 4.32, "c": 8.096, "beta": 110.68}, "sites": [["Ca", "2e", 0.2112, 0.25, 0.4336], ["Ca", "2e", 0.2232, 0.25, 0.9249], ["Pt", "2e", 0.6309, 0.25, 0.2827], ["Cu", "2e", 0.6367, 0.25, 0.7823]]}}, "values": {"formation_energy_eV_per_atom": -0.621, "energy_above_hull_meV_per_atom": 9, "cohesive_energy_eV_per_atom": 4.06, "band_gap_eV": 0.0, "states_at_fermi_level_per_eV_per_atom": 0.33, "unenhanced_sommerfeld_coefficient_mJ_per_K2_per_mol_of_atoms": 0.78, "density_g_per_cm3": 6.09, "volume_Å3_per_atom": 23.1, "magnetic_order": "none", "formation_energy_with_spin_orbit_eV_per_atom": -0.595, "band_gap_with_spin_orbit_eV": 0.0, "states_at_fermi_level_with_spin_orbit_per_eV_per_atom": 0.34, "dimensions_of_bonding": 3, "is_polar": false, "nearest_neighbours_Å": {"Pt–Cu": 2.54, "Ca–Cu": 2.97}, "neighbours": {"Ca1": "3 Cu (1 at 3.00 and 2 at 3.08 Å), 4 Pt (2 at 3.03, 1 at 3.04 and 1 at 3.12 Å) and 6 Ca (2 at 3.66 and 4 at 3.74 Å)", "Ca2": "4 Cu (1 at 2.97, 2 at 3.08 and 1 at 3.14 Å), 3 Pt (1 at 3.00 and 2 at 3.02 Å) and 6 Ca (2 at 3.65, 2 at 3.74 and 2 at 3.84 Å)", "Pt": "2 Cu at 2.54 Å (114° apart) and 7 Ca at 3.00 to 3.12 Å", "Cu": "2 Pt at 2.54 Å (114° apart) and 7 Ca at 2.97 to 3.14 Å"}, "lowest_mixture_of_other_formulas": [{"formula": "Ca3Pt2", "space_group": "R-3", "share_of_atoms": 0.4, "formation_energy_eV_per_atom": -0.911, "structure_is_from": "the Materials Project"}, {"formula": "CaCu5", "space_group": "P6/mmm", "share_of_atoms": 0.3, "formation_energy_eV_per_atom": -0.115, "structure_is_from": "the Materials Project"}, {"formula": "Ca7Pt3", "space_group": "Pnma", "share_of_atoms": 0.3, "formation_energy_eV_per_atom": -0.769, "structure_is_by_analogy": true}], "energy_above_that_mixture_meV_per_atom": 9}, "notes_on_the_results": {"notes": ["The relaxed crystal is itself among the listed phases, one from OQMD.", "No lower state came from starting with parallel spins."]}, "run_times": {"relaxation_and_ground_state": ["The learned potential PET-MAD, first guess at the structure, which DFT may not use (8 atoms): 14 s on 4 vCPUs (AMD EPYC).", "Our DFT code, r²SCAN single point, 4 runs (8 atoms): from 12 s (48 k-points, spin-polarised) to 19 s (180 k-points, spin-polarised, light settings) on 4 vCPUs (AMD EPYC), summing to 60 s.", "Our DFT code, r²SCAN single point (8 atoms, 490 k-points): 11 s on 16 vCPUs (AMD EPYC).", "Our DFT code, r²SCAN relaxation (8 atoms, 240 k-points, 5 steps): 11 s on 16 vCPUs (AMD EPYC).", "Our DFT code, r²SCAN single point with band energies (8 atoms, 240 k-points, bands at 327 k-points): 17 s on 16 vCPUs (AMD EPYC).", "Our DFT code, r²SCAN single point with density of states (8 atoms, 96 k-points, 768-point k-mesh for the density of states): 12 s on 16 vCPUs (AMD EPYC).", "Our DFT code, r²SCAN+SOC single point with density of states (8 atoms, 96 k-points, 768-point k-mesh for the density of states): 42 s on 16 vCPUs (AMD EPYC).", "Together these used 30 vCPU-minutes."]}}